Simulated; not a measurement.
{"formula": "Ti3B2", "space_group": "P4/mbm", "property": "Bader charges", "method": {"name": "r²SCAN, with Bader's analysis of the density", "program": "our DFT code", "known_error": "In our tests on over 100 crystals, our DFT code's and VASP's mean charges of an element differed by 0.01 e in the median, and by about 0.3 e at most, in perchlorates, where our DFT code's match a calculation with all the electrons."}, "notes": ["Sites are numbered by element in the order of the structure's list, and are given only where an element's atoms differ by 0.05 e or more.", "A Bader charge is not an oxidation state: in a salt it's usually smaller, and in an alloy it also counts how the atoms share the space.", "Our own script averages the atoms' charges, and gives any maximum of the density on a bond between two like atoms of a non-metal or metalloid to those atoms.", "Electrons between the atoms, as in an electride, count as an atom's unless the density has a maximum there.", "The remaining notes are on the crystal's structure and ground state.", "r²SCAN can give a metal moments that are too large, or that the real one lacks, and can choose the wrong order."], "structure": {"cell": {"a": 6.048, "c": 3.235}, "sites": [["Ti", "2a", 0, 0, 0], ["Ti", "4h", 0.1791, 0.6791, 0.5], ["B", "4g", 0.3968, 0.8968, 0]], "relaxed_in": "r²SCAN", "starting_structure": "a calculated one from the Open Quantum Materials Database"}, "values": {"mean_charges_e": {"Ti": 1.08, "B": -1.62}, "charges_of_unlike_sites_e": {"Ti1": 0.8, "Ti2": 1.22}, "mean_basin_volumes_Å3": {"Ti": 10.9, "B": 13.3}}, "ground_state": {"method": "r²SCAN", "program": "our DFT code", "energy_above_hull_meV_per_atom": 77, "magnetic_order": "antiferromagnetic"}, "run_times": {"this_property": ["Our DFT code, r²SCAN single point with Bader charges (20 atoms, 360 k-points, spin-polarised): 28 s on 16 vCPUs (AMD EPYC)."]}}